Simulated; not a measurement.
{"formula": "Cu2Mo3Se4", "space_group": "P-1", "property": "relaxed structure and formation energy", "method": {"name": "r²SCAN", "program": "dft", "known_error": "On compounds other than oxides and halides in our tests, it missed measured formation enthalpies by 0.06 eV per atom and volumes by 1.6% on average. Its competing phases and elements may have used any of our builds. Put on one zero, their energies agreed within 0.13 meV per atom in nine of ten, but about one magnetic run in fifty ended in another state."}, "notes": ["The hull is built from a list of measured and predicted phases of these elements, in the same method. Most of those were relaxed by a learned potential and then loosely by DFT, which in a few left the potential's cell as it was.", "In our tests the cohesive energies of 22 transition metals missed by 0.4 eV per atom on average, and a compound carries its elements' errors in proportion.", "The states at the Fermi level are averaged over about 0.1 eV.", "A label such as Cu1 counts that element's sites, in the structure's order.", "The formation energy is relative to fcc Cu, bcc Mo and trigonal Se.", "Our list of phases has no other structure of this formula, so none was compared."], "caution": "Some of these results are doubtful; see the notes after them.", "structure": {"cell": {"a": 6.889, "b": 6.913, "c": 7.975, "alpha": 74.23, "beta": 75.21, "gamma": 85.88}, "sites": [["Cu", "2i", 0.1336, 0.2322, 0.4192], ["Cu", "2i", 0.2315, 0.8656, 0.4823], ["Mo", "2i", -0.0002, 0.0007, 0.7652], ["Mo", "2i", 0.0761, 0.7251, 0.0441], ["Mo", "2i", 0.2732, 0.0747, 0.9202], ["Se", "2i", 0.1904, 0.3491, 0.6546], ["Se", "2i", 0.2045, 0.338, 0.1024], ["Se", "2i", 0.34, 0.7939, 0.1997], ["Se", "2i", 0.3465, 0.8058, 0.7453]], "relaxed_in": "r²SCAN", "before_relaxation": {"source": "a measured one from the Crystallography Open Database", "space_group": "P-1", "cell": {"a": 6.761, "b": 6.812, "c": 7.935, "alpha": 70.74, "beta": 72.67, "gamma": 84.56}, "sites": [["Cu", "2i", 0.0287, 0.2977, 0.4146], ["Cu", "2i", 0.2889, 0.9701, 0.4291], ["Mo", "2i", 0.0075, 0.0125, 0.7581], ["Mo", "2i", 0.0775, 0.717, 0.047], ["Mo", "2i", 0.2834, 0.078, 0.9122], ["Se", "2i", 0.1997, 0.3679, 0.6314], ["Se", "2i", 0.2089, 0.3315, 0.0958], ["Se", "2i", 0.3343, 0.7781, 0.2058], ["Se", "2i", 0.3622, 0.8151, 0.7297]]}}, "values": {"formation_energy_eV_per_atom": -0.463, "energy_above_hull_meV_per_atom": 36, "cohesive_energy_eV_per_atom": 4.33, "band_gap_eV": 0.0, "states_at_fermi_level_per_eV_per_atom": 0.41, "unenhanced_sommerfeld_coefficient_mJ_per_K2_per_mol_of_atoms": 0.96, "density_g_per_cm3": 6.87, "volume_Å3_per_atom": 19.63, "magnetic_order": "none", "dimensions_of_bonding": 3, "is_polar": false, "nearest_neighbours_Å": {"Cu–Se": 2.35, "Mo–Se": 2.56}, "neighbours": {"Cu1 and Cu2": "2 Se at 2.35 to 2.36 Å, 2 Cu at 2.52 Å and 2 Mo at 2.75 to 2.79 Å", "Mo1": "4 Se (2 at 2.64 and 2 at 2.65 Å), 4 Mo (2 at 2.65, 1 at 2.67 and 1 at 2.68 Å) and 4 Cu at 2.75 to 2.79 Å", "Mo2 and Mo3": "5 Se at 2.56 to 2.72 Å and 4 Mo at 2.65 to 2.68 Å", "Se1 and Se4": "1 Cu at 2.35 to 2.36 Å and 3 Mo at 2.56 to 2.65 Å", "Se2 and Se3": "1 Cu at 2.36 Å and 4 Mo at 2.57 to 2.72 Å"}, "lowest_mixture_of_other_formulas": [{"formula": "MoSe2", "space_group": "R3m", "share_of_atoms": 0.667, "formation_energy_eV_per_atom": -0.749, "structure_is_from": "the Materials Project"}, {"formula": "Cu", "share_of_atoms": 0.222}, {"formula": "Mo", "share_of_atoms": 0.111}], "energy_above_that_mixture_meV_per_atom": 36}, "measured": ["The calculation began from the structure of COD 4300729 (McGuire et al., Inorganic Chemistry, 2006, doi:10.1021/ic052013p).", "Measured: volume 18.30 Å³/atom (173 K, diffraction)."], "notes_on_the_results": {"notes": ["DFT reaches this structure both by itself and after a learned potential has taken the relaxation's first steps. No distortion of lower symmetry was looked for, except any that an order of spins or orbitals brings, so the crystal may be unstable against one.", "The crystal's relaxation moved far from the starting structure.", "Its volume ends 7% larger than in the measured structure from which it began, which is beyond the usual error.", "Through its 4 Se, Mo1 shares edges with 4 Mo, and corners with 2 Mo (Mo–Se–Mo 130°). Through their 5 Se, Mo2 and Mo3 each share edges with 5 Mo, and corners with 3 Mo (Mo–Se–Mo 130 to 135°). That count leaves out Cu.", "The relaxed crystal is itself among the listed phases, one from the Materials Project, and the Materials Project or the COD lists a sample in its space group.", "No lower state came from starting with parallel or opposed spins."]}, "run_times": {"relaxation_and_ground_state": ["r²SCAN single point, 14 runs: from 13 s (18 atoms, 100 k-points, light settings) to 90 s (18 atoms, 100 k-points, spin-polarised, light settings) on 16 vCPUs, summing to 9.7 min.", "r²SCAN relaxation, 3 runs (18 atoms): from 14 s (48 k-points, 3 steps) to 38 s (112 k-points, 6 steps) on 16 vCPUs (AMD EPYC), summing to 80 s.", "r²SCAN single point with band energies (18 atoms, 144 k-points, bands at 384 k-points): 54 s on 16 vCPUs (AMD EPYC).", "Together these used 3.2 vCPU-hours."]}}